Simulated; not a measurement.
{"formula": "TaFe4Ag", "space_group": "F-43m", "property": "relaxed structure and formation energy", "method": {"name": "r²SCAN", "program": "dft", "known_error": "On magnetic metals in our tests, it missed measured formation enthalpies by 0.08 eV per atom and volumes by 2% on average. Its competing phases and elements may have used any of our builds. Put on one zero, their energies agreed within 0.13 meV per atom in nine of ten, but about one magnetic run in fifty ended in another state."}, "notes": ["A learned potential took the relaxation's first steps, and DFT finished it. No distortion of lower symmetry was looked for, except any that an order of spins or orbitals brings, so the crystal may be unstable against one.", "The values with spin–orbit coupling rest on a further run, with no atom moved and the spins started along c. All the others leave it out.", "The hull is built from a list of measured and predicted phases of these elements, in the same method. Most of those were relaxed by a learned potential and then loosely by DFT, which in a few left the potential's cell as it was.", "In our tests the cohesive energies of 22 transition metals missed by 0.4 eV per atom on average, and a compound carries its elements' errors in proportion.", "The states at the Fermi level are averaged over about 0.1 eV.", "The formation energy is relative to bcc Ta, ferromagnetic bcc Fe and fcc Ag.", "Our list of phases has no other structure of this formula, so none was compared.", "r²SCAN puts the magnetic metals Cr, Fe and Co too low in energy beside many of their compounds, so one that has been made can seem unstable, most of all where that element is among its competing phases. In our tests, the formation energies of CoSb, Co₂P, Zr₂Co, HfCo₂, FeGe, FeSi and Cr₃Si lay about 0.1 to 0.2 eV per atom above measured ones, but those of Pt's alloys with Cr or Fe (CrPt₃, FePt, FePt₃ and Fe₃Pt) lay about as far below.", "The magnetic orders were compared without spin–orbit coupling, which is strong on Ta, and can change which is lowest.", "r²SCAN can give a metal moments that are too large, or that the real one lacks, and can choose the wrong order."], "structure": {"cell": {"a": 6.859}, "sites": [["Ta", "4a", 0, 0, 0], ["Fe", "16e", 0.6262, 0.6262, 0.6262], ["Ag", "4c", 0.25, 0.25, 0.25]], "relaxed_in": "r²SCAN", "before_relaxation": {"source": "a calculated one from the Alexandria database", "space_group": "F-43m", "cell": {"a": 6.791}, "sites": [["Ta", "4a", 0, 0, 0], ["Fe", "16e", 0.6243, 0.6243, 0.6243], ["Ag", "4c", 0.25, 0.25, 0.25]]}}, "values": {"formation_energy_eV_per_atom": 0.121, "energy_above_hull_meV_per_atom": 164, "cohesive_energy_eV_per_atom": 4.79, "band_gap_eV": 0.0, "states_at_fermi_level_per_eV_per_atom": 1.17, "unenhanced_sommerfeld_coefficient_mJ_per_K2_per_mol_of_atoms": 2.77, "density_g_per_cm3": 10.54, "volume_Å3_per_atom": 13.44, "magnetic_order": "ferrimagnetic", "kind_of_order_is_decided_in_this_method": true, "net_moment_μB_per_formula_unit": 8.58, "formation_energy_with_spin_orbit_eV_per_atom": 0.12, "band_gap_with_spin_orbit_eV": 0.0, "states_at_fermi_level_with_spin_orbit_per_eV_per_atom": 1.13, "dimensions_of_bonding": 3, "is_polar": false, "nearest_neighbours_Å": {"Fe–Fe": 2.4, "Ta–Fe": 2.84, "Fe–Ag": 2.85}, "neighbours": {"Ta": "12 Fe at 2.84 Å and 4 Ag at 2.97 Å", "Fe": "6 Fe (3 at 2.40 and 3 at 2.45 Å), 3 Ta at 2.84 Å and 3 Ag at 2.85 Å [icosahedron]", "Ag": "12 Fe at 2.85 Å and 4 Ta at 2.97 Å"}, "lowest_mixture_of_other_formulas": [{"formula": "TaFe5", "space_group": "F-43m", "share_of_atoms": 0.667, "formation_energy_eV_per_atom": -0.043, "structure_is_from": "Alexandria"}, {"formula": "TaFe2", "space_group": "P6_3/mmc", "share_of_atoms": 0.167, "formation_energy_eV_per_atom": -0.083, "structure_is_from": "the Materials Project"}, {"formula": "Ag", "share_of_atoms": 0.167}], "energy_above_that_mixture_meV_per_atom": 164}, "run_times": {"relaxation_and_ground_state": ["The learned potential PET-OMat, first guess at the structure, which DFT may not use (6 atoms): 10 s on 4 vCPUs (AMD EPYC).", "r²SCAN single point, 2 runs (6 atoms, spin-polarised): 6 s (5×5×5 k-mesh) and 13 s (8×8×8 k-mesh, light settings) on 4 vCPUs.", "r²SCAN relaxation (6 atoms, 8×8×8 k-mesh, spin-polarised, 6 steps): 13 s on 4 vCPUs (AMD EPYC).", "r²SCAN relaxation, 3 runs (spin-polarised): from 19 s (12 atoms, 256 k-points, 7 steps) to 25 s (6 atoms, 8×8×8 k-mesh, 8 steps) on 16 vCPUs (Intel Xeon), summing to 63 s.", "r²SCAN single point, 9 runs: from 5 s (6 atoms, 8×8×8 k-mesh, light settings) to 32 s (12 atoms, 256 k-points, spin-polarised, light settings) on 4 vCPUs, summing to 2.6 min.", "r²SCAN single point (12 atoms, 500 k-points, spin-polarised): 21 s on 16 vCPUs (Intel Xeon).", "r²SCAN single point with band energies (6 atoms, 10×10×10 k-mesh, bands at 108 k-points, spin-polarised): 30 s on 4 vCPUs (Intel Xeon).", "r²SCAN single point with density of states (6 atoms, 6×6×6 k-mesh, 12×12×12 k-mesh for the density of states, spin-polarised): 20 s on 4 vCPUs (Intel Xeon).", "r²SCAN+SOC single point with density of states (6 atoms, 6×6×6 k-mesh, 12×12×12 k-mesh for the density of states): 19 s on 16 vCPUs (Intel Xeon).", "Together these used 44 vCPU-minutes."]}}